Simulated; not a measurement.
{"formula": "SrNb4O11", "space_group": "P6_322", "property": "dielectric response", "method": {"name": "r²SCAN perturbation theory, at 0 K", "program": "dft", "known_error": "In our tests against measurements, in r²SCAN, electronic permittivities over 5, in transition metals' compounds, were typically 16% too high (12 crystals), and static ones over 40 were from 6 to 130% too high, the largest worst (8, mostly measured at room temperature)."}, "notes": ["The indices and the reflectance, at normal incidence, hold well below the gap and above the vibrations, and the polarisability is by Clausius and Mossotti's relation. A single permittivity is a mean over directions, and the single index and the reflectance follow from the mean electronic permittivity. The principal indices are listed lowest first, and the birefringence is their spread.", "Tensors have x along a and y in the plane of a and b, and a Born tensor is that of the atom at its site's listed position, with a row for each direction of the field. An element's sites are numbered in the structure's order.", "The listed frequencies are harmonic, at Γ and transverse, with each degenerate set given once. Stability away from Γ wasn't calculated.", "The remaining notes are on the crystal's structure and ground state.", "In a wide-gap oxide of Ti, V, Nb, Ta, Mo or W, the gap in r²SCAN is typically 0 to 15% below the measured edge of absorption, by our tests."], "caution": "Some of these results are doubtful; see the notes after them.", "values": {"static_permittivity": 173, "electronic_permittivity": 5.55, "ionic_permittivity": 167, "refractive_index": 2.36, "principal_refractive_indices": [2.332, 2.332, 2.404], "birefringence": 0.072, "reflectance_below_the_gap": 0.163, "electronic_polarisability_Å3_per_formula_unit": 30.3, "static_permittivity_tensor": [[81.5, 0, 0], [0, 81.5, 0], [0, 0, 355]], "electronic_permittivity_tensor": [[5.44, 0, 0], [0, 5.44, 0], [0, 0, 5.78]], "born_charges_e": [{"site": "Sr", "mean": 2.53, "tensor": [[2.38, 0, 0], [0, 2.38, 0], [0, 0, 2.84]]}, {"site": "Nb1", "mean": 8.34, "tensor": [[6.78, 0, 0], [0, 6.78, 0], [0, 0, 11.46]]}, {"site": "Nb2", "mean": 7.63, "tensor": [[7.4, 0, 0], [0, 8.11, 1.98], [0, 0.76, 7.38]]}, {"site": "O1", "mean": -2.89, "tensor": [[-3.57, -0.18, 0], [0.18, -3.57, 0], [0, 0, -1.52]]}, {"site": "O2", "mean": -3.11, "tensor": [[-2.17, 0, 0], [0, -6.17, 0.14], [0, -0.09, -0.98]]}, {"site": "O3", "mean": -3.11, "tensor": [[-2.08, -0.93, -0.97], [-0.95, -2.18, -1.89], [-0.93, -1.8, -5.08]]}], "infrared_active_frequencies_cm-1": [64, 96, 115, 165, 167, 188, 200, 230, 273, 292, 321, 335, 353, 373, 380, 409, 420, 452, 510, 531, 555, 578, 607, 838], "permittivity_that_each_adds": [104, 30.3, 0.78, 9.86, 8.97, 0.01, 0.19, 2.04, 3.36, 0.41, 0.31, 1.08, 0.01, 0.6, 1.86, 1.01, 1.44, 0.22, 0.29, 0.27, 0.01, 0.21, 0.0, 0.08], "other_optical_frequencies_cm-1": [77, 107, 137, 144, 170, 191, 197, 207, 211, 218, 223, 223, 232, 255, 284, 287, 320, 328, 334, 346, 350, 382, 409, 423, 450, 466, 469, 472, 480, 536, 537, 567, 588, 621, 822, 843, 873, 882], "highest_polar_longitudinal_frequency_cm-1": 869}, "structure": {"cell": {"a": 6.28, "c": 12.35}, "sites": [["Sr", "2c", "1/3", "2/3", 0.25], ["Nb", "2d", "1/3", "2/3", 0.75], ["Nb", "6g", 0.6446, 0, 0], ["O", "4f", "1/3", "2/3", 0.0346], ["O", "6g", 0.2425, 0, 0], ["O", "12i", 0.0626, 0.4367, 0.6538]], "relaxed_in": "r²SCAN", "starting_structure": "a guess, made by putting other elements into another crystal's structure, and relaxing or resizing it with learned potentials"}, "ground_state": {"method": "r²SCAN", "program": "dft", "energy_above_hull_meV_per_atom": 0, "magnetic_order": "none"}, "notes_on_the_results": {"notes": ["Of the 167 that the ions add to the mean permittivity, 104 comes from the vibration at 64 cm⁻¹ (kinetic energy 58% Nb, 23% O and 19% Sr) and 30.3 from that at 96 cm⁻¹ (58% Nb, 27% Sr and 14% O). The polar vibrations' mean frequency, weighted by what each adds and taken over inverse squares, is 75 cm⁻¹.", "The lowest optical vibration's kinetic energy is 58% Nb, 23% O and 19% Sr, and the highest one's 91% O.", "In this method a strain lowers the structure's energy, so it is mechanically unstable, and these values are for it undistorted."]}, "run_times": {"this_property": ["r²SCAN DFPT Γ-point phonons, permittivity and Born charges with their ground state (32 atoms, 32 k-points, further k-points of its own for the field's response): 83 s on 16 vCPUs (AMD EPYC).", "r²SCAN DFPT Γ-point phonons with their ground state (32 atoms, 108 k-points): 3.6 min on 16 vCPUs (AMD EPYC).", "Together these used 80 vCPU-minutes."]}}